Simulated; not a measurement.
{"series": "Trapped holes in amorphous In–Ga–Zn oxides with In:Zn = 2:1", "what_changes": "Ga's share of the cations, and the rate of cooling where the members' names differ in it", "about": "These values are gathered from the members' own records, and the series may have further members that aren't given here. A pair of members is compared in the methods that have both. The methods disagree on it if two put it in opposite orders, each by more than any stated margin, and it's otherwise too close to tell if one is within that margin. Signs are counted likewise. A percentage is null where the mean size is within the margin. Agreement between methods doesn't show that they're right.", "quantities": [{"quantity": "the mean over sites of the level (+2/0) from the conduction edge, in eV", "methods_and_checks": ["Plane-wave PAW DFT in our DFT code, in periodic amorphous cells of about 72 metal atoms that a learned potential quenched and r²SCAN relaxed. r²SCAN found the structures, and the hybrids are single points there. DD-PBE0 has 1/ε∞ of exact exchange, and HISS is a double range-separated hybrid. Each site is an O that was chosen for having the largest share of its cell's highest filled level in r²SCAN. \"HSE06, relaxed\" is no single point, but has each structure converged again in HSE06. At each charge DFT relaxed starting structures about the site. Where a first round of those gave a form of the wanted sort, with an even number of electrons, a learned potential proposed more. The lowest form of that sort was taken, which needn't be the lowest in the cell. Where hops were searched, it then settled, step by step, into any lower minimum that it reaches with its charge kept, either over less than 0.2 eV or, if that minimum is no hop away, by a way no higher than its lowest hop. The film wasn't annealed about it. No atom comes or goes, and charge 0 is the perfect film. At +2 two O are bonded, as a peroxide. The first starts lay within about 3.5 Å of the chosen O, and were followed wherever they relaxed to. At +1 one hole is trapped, within 4.2 Å of the chosen O, and may lie on other atoms. A single hole counts as trapped if two atoms have at least 0.45 of its spin in r²SCAN, by Hirshfeld's moments. r²SCAN tends to spread a hole, and to distort the film too little about it. It may find none where a hybrid would, and the hybrids' single points may bind one too weakly. That, or a missed form, would make the correlation energy U too low. So a hole was also relaxed in HSE06 directly, with the metals pushed back from one O near the defect, and the spin set there. It began from r²SCAN's lowest minimum, or from the form with no hole, and r²SCAN's starts may include its result. In \"HSE06, relaxed\", levels and comparisons between sites take the lower of the two forms, unless that hole went over 4.2 Å away. Where it's over 0.1 eV the lower, those comparisons leave out the other methods' values that involve this charge, as a film's means always do. They leave out those values in every method where HSE06's hole didn't stay at the defect, and r²SCAN's lies over 0.2 eV above one that spread or went elsewhere. A formation energy has the Fermi level at the same method's conduction edge and has Kumagai and Oba's correction for a charge's images. A level (q/q′) is the Fermi level at which those charges' lowest forms tie. Unless they say otherwise, levels are counted from the same method's conduction edge in the perfect cell, with its atoms at rest, so a positive one is in the band. The valence edge is that cell's highest filled level, and a level under it means that the holes would rather be in the band. Two charges' forms may lie at different places, and what is calculated from both then includes the energy of that move. A site that has no such form, as one that traps nothing, has no value. Two sites that lead to one form count once. The methods share their sites, so they can agree on a difference that is only the sites' scatter. At 30 sites of ten such defects in three compositions, r²SCAN's search was repeated with up to twice the starts and other random shakes. Of their 55 forms, 51 kept their energy within 0.05 eV. The other four differed by 0.3 to 0.5 eV (20 to 35% of r²SCAN's mean gap), two each way, so a search can miss a lower form. In cells four times as large, relaxed again in r²SCAN at the lower cutoff and with no new search, 55 formation energies moved by 0.13 eV, and 39 levels by 0.12 (root mean squares; both about 9% of that gap). Those of charged added O, of two holes and of two trapped electrons moved by up to 0.5. One lone hole spread further there. At the same structures, 16 r²SCAN levels differed in VASP by 0.04 eV, and 47 formation energies by 0.08 (root mean squares; 3 and 6% of that gap). From each method's conduction edge, 27 two-electron levels of added O, and of N, F or Cl in an O's place, lay on average 0.60 eV higher in r²SCAN than in the RPA with G₀W₀'s edge, and 0.42 higher in HSE06 (20 and 14% of G₀W₀'s gap). DD-PBE0's and HISS's differed from the RPA's by 2 and 4% of it (root mean squares). No energy or level of this defect in an amorphous film was compared with a measurement, so those and their trends with composition are unchecked. We found no sound measured energy of a peroxide of In, Ga or Zn. In crystals, the enthalpies of making Li₂O₂, SrO₂ and BaO₂ from their metals' oxides and O₂ were compared with measured ones, at 298 K and with r²SCAN's harmonic modes. HSE06's were too high by 0.29 eV for each added O (a root mean square; 49% of their size), which misses our bar of 0.2 eV, DD-PBE0's by 49%, HISS's by 41% and r²SCAN's by 27%. HSE06's changes between metals were off by 17% of the measured changes, within our bar of 50%. In crystalline β-Ga₂O₃ a spin resonance is put down to a hole that traps itself on one O, though that is disputed. r²SCAN's search found none there, which is a miss. HSE06's direct relaxation was added after that, and so doesn't count, but traps one, with its level 0.14 eV (3% of the gap) over the valence edge. HSE06's gap of amorphous InGaZnO₄ is 21% under measured ones, and DD-PBE0's and HISS's are 8 to 9% over."], "members": [{"member": "In:Ga:Zn = 2:0:1, cooled at 30 K/ps", "note": "Over 7 of 8 sites, with a standard error of about 0.04.", "r²SCAN": -0.96, "HSE06": -1.1, "DD-PBE0": -1.38, "HISS": -1.55, "HSE06, relaxed": -1.12}, {"member": "In:Ga:Zn = 2:1:1, cooled at 10 K/ps", "note": "Over 8 of 8 sites, with a standard error of about 0.06.", "r²SCAN": -1.22, "HSE06": -1.38, "DD-PBE0": -1.75, "HISS": -1.83, "HSE06, relaxed": -1.41}, {"member": "In:Ga:Zn = 2:3:1, cooled at 10 K/ps", "note": "Over 8 of 8 sites, with a standard error of about 0.09.", "r²SCAN": -1.53, "HSE06": -1.71, "DD-PBE0": -2.15, "HISS": -2.17, "HSE06, relaxed": -1.74}], "agreement": {"margin": 0.13, "all methods": {"on_each_member's_sign": {"agree": 3, "disagree": 0}, "on_each_pair's_order": {"agree": 3, "disagree": 0}}, "HSE06 against r²SCAN": {"on_each_member's_sign": {"agree": 3, "disagree": 0}, "on_each_pair's_order": {"agree": 3, "disagree": 0}, "mean_difference": -0.16, "mean_absolute_difference_as_percent_of_the_mean_size": 12.9, "mean_absolute_difference_in_changes_between_members_as_percent_of_their_mean_size": 7.0}, "DD-PBE0 against r²SCAN": {"on_each_member's_sign": {"agree": 3, "disagree": 0}, "on_each_pair's_order": {"agree": 3, "disagree": 0}, "mean_difference": -0.523, "mean_absolute_difference_as_percent_of_the_mean_size": 42.3, "mean_absolute_difference_in_changes_between_members_as_percent_of_their_mean_size": 35.1}, "HISS against r²SCAN": {"on_each_member's_sign": {"agree": 3, "disagree": 0}, "on_each_pair's_order": {"agree": 3, "disagree": 0}, "mean_difference": -0.613, "mean_absolute_difference_as_percent_of_the_mean_size": 49.6, "mean_absolute_difference_in_changes_between_members_as_percent_of_their_mean_size": 8.8}, "HSE06, relaxed against r²SCAN": {"on_each_member's_sign": {"agree": 3, "disagree": 0}, "on_each_pair's_order": {"agree": 3, "disagree": 0}, "mean_difference": -0.187, "mean_absolute_difference_as_percent_of_the_mean_size": 15.1, "mean_absolute_difference_in_changes_between_members_as_percent_of_their_mean_size": 8.8}}}, {"quantity": "the mean over sites of the level (+2/+1) from the conduction edge, in eV", "methods_and_checks": ["Plane-wave PAW DFT in our DFT code, in periodic amorphous cells of about 72 metal atoms that a learned potential quenched and r²SCAN relaxed. r²SCAN found the structures, and the hybrids are single points there. DD-PBE0 has 1/ε∞ of exact exchange, and HISS is a double range-separated hybrid. Each site is an O that was chosen for having the largest share of its cell's highest filled level in r²SCAN. \"HSE06, relaxed\" is no single point, but has each structure converged again in HSE06. At each charge DFT relaxed starting structures about the site. Where a first round of those gave a form of the wanted sort, with an even number of electrons, a learned potential proposed more. The lowest form of that sort was taken, which needn't be the lowest in the cell. Where hops were searched, it then settled, step by step, into any lower minimum that it reaches with its charge kept, either over less than 0.2 eV or, if that minimum is no hop away, by a way no higher than its lowest hop. The film wasn't annealed about it. No atom comes or goes, and charge 0 is the perfect film. At +2 two O are bonded, as a peroxide. The first starts lay within about 3.5 Å of the chosen O, and were followed wherever they relaxed to. At +1 one hole is trapped, within 4.2 Å of the chosen O, and may lie on other atoms. A single hole counts as trapped if two atoms have at least 0.45 of its spin in r²SCAN, by Hirshfeld's moments. r²SCAN tends to spread a hole, and to distort the film too little about it. It may find none where a hybrid would, and the hybrids' single points may bind one too weakly. That, or a missed form, would make the correlation energy U too low. So a hole was also relaxed in HSE06 directly, with the metals pushed back from one O near the defect, and the spin set there. It began from r²SCAN's lowest minimum, or from the form with no hole, and r²SCAN's starts may include its result. In \"HSE06, relaxed\", levels and comparisons between sites take the lower of the two forms, unless that hole went over 4.2 Å away. Where it's over 0.1 eV the lower, those comparisons leave out the other methods' values that involve this charge, as a film's means always do. They leave out those values in every method where HSE06's hole didn't stay at the defect, and r²SCAN's lies over 0.2 eV above one that spread or went elsewhere. A formation energy has the Fermi level at the same method's conduction edge and has Kumagai and Oba's correction for a charge's images. A level (q/q′) is the Fermi level at which those charges' lowest forms tie. Unless they say otherwise, levels are counted from the same method's conduction edge in the perfect cell, with its atoms at rest, so a positive one is in the band. The valence edge is that cell's highest filled level, and a level under it means that the holes would rather be in the band. Two charges' forms may lie at different places, and what is calculated from both then includes the energy of that move. A site that has no such form, as one that traps nothing, has no value. Two sites that lead to one form count once. The methods share their sites, so they can agree on a difference that is only the sites' scatter. At 30 sites of ten such defects in three compositions, r²SCAN's search was repeated with up to twice the starts and other random shakes. Of their 55 forms, 51 kept their energy within 0.05 eV. The other four differed by 0.3 to 0.5 eV (20 to 35% of r²SCAN's mean gap), two each way, so a search can miss a lower form. In cells four times as large, relaxed again in r²SCAN at the lower cutoff and with no new search, 55 formation energies moved by 0.13 eV, and 39 levels by 0.12 (root mean squares; both about 9% of that gap). Those of charged added O, of two holes and of two trapped electrons moved by up to 0.5. One lone hole spread further there. At the same structures, 16 r²SCAN levels differed in VASP by 0.04 eV, and 47 formation energies by 0.08 (root mean squares; 3 and 6% of that gap). From each method's conduction edge, 27 two-electron levels of added O, and of N, F or Cl in an O's place, lay on average 0.60 eV higher in r²SCAN than in the RPA with G₀W₀'s edge, and 0.42 higher in HSE06 (20 and 14% of G₀W₀'s gap). DD-PBE0's and HISS's differed from the RPA's by 2 and 4% of it (root mean squares). No energy or level of this defect in an amorphous film was compared with a measurement, so those and their trends with composition are unchecked. We found no sound measured energy of a peroxide of In, Ga or Zn. In crystals, the enthalpies of making Li₂O₂, SrO₂ and BaO₂ from their metals' oxides and O₂ were compared with measured ones, at 298 K and with r²SCAN's harmonic modes. HSE06's were too high by 0.29 eV for each added O (a root mean square; 49% of their size), which misses our bar of 0.2 eV, DD-PBE0's by 49%, HISS's by 41% and r²SCAN's by 27%. HSE06's changes between metals were off by 17% of the measured changes, within our bar of 50%. In crystalline β-Ga₂O₃ a spin resonance is put down to a hole that traps itself on one O, though that is disputed. r²SCAN's search found none there, which is a miss. HSE06's direct relaxation was added after that, and so doesn't count, but traps one, with its level 0.14 eV (3% of the gap) over the valence edge. HSE06's gap of amorphous InGaZnO₄ is 21% under measured ones, and DD-PBE0's and HISS's are 8 to 9% over."], "members": [{"member": "In:Ga:Zn = 2:0:1, cooled at 30 K/ps", "note": "Over 7 of 8 sites, with a standard error of about 0.06.", "HSE06, relaxed": -0.65}, {"member": "In:Ga:Zn = 2:1:1, cooled at 10 K/ps", "note": "Over 8 of 8 sites, with a standard error of about 0.10.", "HSE06, relaxed": -1.08}, {"member": "In:Ga:Zn = 2:3:1, cooled at 10 K/ps", "note": "Over 7 of 8 sites, with a standard error of about 0.13.", "HSE06, relaxed": -1.38}]}, {"quantity": "the mean over sites of the level (+1/0) from the conduction edge, in eV", "methods_and_checks": ["Plane-wave PAW DFT in our DFT code, in periodic amorphous cells of about 72 metal atoms that a learned potential quenched and r²SCAN relaxed. r²SCAN found the structures, and the hybrids are single points there. DD-PBE0 has 1/ε∞ of exact exchange, and HISS is a double range-separated hybrid. Each site is an O that was chosen for having the largest share of its cell's highest filled level in r²SCAN. \"HSE06, relaxed\" is no single point, but has each structure converged again in HSE06. At each charge DFT relaxed starting structures about the site. Where a first round of those gave a form of the wanted sort, with an even number of electrons, a learned potential proposed more. The lowest form of that sort was taken, which needn't be the lowest in the cell. Where hops were searched, it then settled, step by step, into any lower minimum that it reaches with its charge kept, either over less than 0.2 eV or, if that minimum is no hop away, by a way no higher than its lowest hop. The film wasn't annealed about it. No atom comes or goes, and charge 0 is the perfect film. At +2 two O are bonded, as a peroxide. The first starts lay within about 3.5 Å of the chosen O, and were followed wherever they relaxed to. At +1 one hole is trapped, within 4.2 Å of the chosen O, and may lie on other atoms. A single hole counts as trapped if two atoms have at least 0.45 of its spin in r²SCAN, by Hirshfeld's moments. r²SCAN tends to spread a hole, and to distort the film too little about it. It may find none where a hybrid would, and the hybrids' single points may bind one too weakly. That, or a missed form, would make the correlation energy U too low. So a hole was also relaxed in HSE06 directly, with the metals pushed back from one O near the defect, and the spin set there. It began from r²SCAN's lowest minimum, or from the form with no hole, and r²SCAN's starts may include its result. In \"HSE06, relaxed\", levels and comparisons between sites take the lower of the two forms, unless that hole went over 4.2 Å away. Where it's over 0.1 eV the lower, those comparisons leave out the other methods' values that involve this charge, as a film's means always do. They leave out those values in every method where HSE06's hole didn't stay at the defect, and r²SCAN's lies over 0.2 eV above one that spread or went elsewhere. A formation energy has the Fermi level at the same method's conduction edge and has Kumagai and Oba's correction for a charge's images. A level (q/q′) is the Fermi level at which those charges' lowest forms tie. Unless they say otherwise, levels are counted from the same method's conduction edge in the perfect cell, with its atoms at rest, so a positive one is in the band. The valence edge is that cell's highest filled level, and a level under it means that the holes would rather be in the band. Two charges' forms may lie at different places, and what is calculated from both then includes the energy of that move. A site that has no such form, as one that traps nothing, has no value. Two sites that lead to one form count once. The methods share their sites, so they can agree on a difference that is only the sites' scatter. At 30 sites of ten such defects in three compositions, r²SCAN's search was repeated with up to twice the starts and other random shakes. Of their 55 forms, 51 kept their energy within 0.05 eV. The other four differed by 0.3 to 0.5 eV (20 to 35% of r²SCAN's mean gap), two each way, so a search can miss a lower form. In cells four times as large, relaxed again in r²SCAN at the lower cutoff and with no new search, 55 formation energies moved by 0.13 eV, and 39 levels by 0.12 (root mean squares; both about 9% of that gap). Those of charged added O, of two holes and of two trapped electrons moved by up to 0.5. One lone hole spread further there. At the same structures, 16 r²SCAN levels differed in VASP by 0.04 eV, and 47 formation energies by 0.08 (root mean squares; 3 and 6% of that gap). From each method's conduction edge, 27 two-electron levels of added O, and of N, F or Cl in an O's place, lay on average 0.60 eV higher in r²SCAN than in the RPA with G₀W₀'s edge, and 0.42 higher in HSE06 (20 and 14% of G₀W₀'s gap). DD-PBE0's and HISS's differed from the RPA's by 2 and 4% of it (root mean squares). No energy or level of this defect in an amorphous film was compared with a measurement, so those and their trends with composition are unchecked. We found no sound measured energy of a peroxide of In, Ga or Zn. In crystals, the enthalpies of making Li₂O₂, SrO₂ and BaO₂ from their metals' oxides and O₂ were compared with measured ones, at 298 K and with r²SCAN's harmonic modes. HSE06's were too high by 0.29 eV for each added O (a root mean square; 49% of their size), which misses our bar of 0.2 eV, DD-PBE0's by 49%, HISS's by 41% and r²SCAN's by 27%. HSE06's changes between metals were off by 17% of the measured changes, within our bar of 50%. In crystalline β-Ga₂O₃ a spin resonance is put down to a hole that traps itself on one O, though that is disputed. r²SCAN's search found none there, which is a miss. HSE06's direct relaxation was added after that, and so doesn't count, but traps one, with its level 0.14 eV (3% of the gap) over the valence edge. HSE06's gap of amorphous InGaZnO₄ is 21% under measured ones, and DD-PBE0's and HISS's are 8 to 9% over."], "members": [{"member": "In:Ga:Zn = 2:0:1, cooled at 30 K/ps", "note": "Over 8 of 8 sites, with a standard error of about 0.07.", "HSE06, relaxed": -1.61}, {"member": "In:Ga:Zn = 2:1:1, cooled at 10 K/ps", "note": "Over 8 of 8 sites, with a standard error of about 0.04.", "HSE06, relaxed": -1.74}, {"member": "In:Ga:Zn = 2:3:1, cooled at 10 K/ps", "note": "Over 7 of 8 sites, with a standard error of about 0.12.", "HSE06, relaxed": -2.19}]}, {"quantity": "the mean over sites of the level (+2/0) over the valence edge, in eV", "methods_and_checks": ["Plane-wave PAW DFT in our DFT code, in periodic amorphous cells of about 72 metal atoms that a learned potential quenched and r²SCAN relaxed. r²SCAN found the structures, and the hybrids are single points there. DD-PBE0 has 1/ε∞ of exact exchange, and HISS is a double range-separated hybrid. Each site is an O that was chosen for having the largest share of its cell's highest filled level in r²SCAN. \"HSE06, relaxed\" is no single point, but has each structure converged again in HSE06. At each charge DFT relaxed starting structures about the site. Where a first round of those gave a form of the wanted sort, with an even number of electrons, a learned potential proposed more. The lowest form of that sort was taken, which needn't be the lowest in the cell. Where hops were searched, it then settled, step by step, into any lower minimum that it reaches with its charge kept, either over less than 0.2 eV or, if that minimum is no hop away, by a way no higher than its lowest hop. The film wasn't annealed about it. No atom comes or goes, and charge 0 is the perfect film. At +2 two O are bonded, as a peroxide. The first starts lay within about 3.5 Å of the chosen O, and were followed wherever they relaxed to. At +1 one hole is trapped, within 4.2 Å of the chosen O, and may lie on other atoms. A single hole counts as trapped if two atoms have at least 0.45 of its spin in r²SCAN, by Hirshfeld's moments. r²SCAN tends to spread a hole, and to distort the film too little about it. It may find none where a hybrid would, and the hybrids' single points may bind one too weakly. That, or a missed form, would make the correlation energy U too low. So a hole was also relaxed in HSE06 directly, with the metals pushed back from one O near the defect, and the spin set there. It began from r²SCAN's lowest minimum, or from the form with no hole, and r²SCAN's starts may include its result. In \"HSE06, relaxed\", levels and comparisons between sites take the lower of the two forms, unless that hole went over 4.2 Å away. Where it's over 0.1 eV the lower, those comparisons leave out the other methods' values that involve this charge, as a film's means always do. They leave out those values in every method where HSE06's hole didn't stay at the defect, and r²SCAN's lies over 0.2 eV above one that spread or went elsewhere. A formation energy has the Fermi level at the same method's conduction edge and has Kumagai and Oba's correction for a charge's images. A level (q/q′) is the Fermi level at which those charges' lowest forms tie. Unless they say otherwise, levels are counted from the same method's conduction edge in the perfect cell, with its atoms at rest, so a positive one is in the band. The valence edge is that cell's highest filled level, and a level under it means that the holes would rather be in the band. Two charges' forms may lie at different places, and what is calculated from both then includes the energy of that move. A site that has no such form, as one that traps nothing, has no value. Two sites that lead to one form count once. The methods share their sites, so they can agree on a difference that is only the sites' scatter. At 30 sites of ten such defects in three compositions, r²SCAN's search was repeated with up to twice the starts and other random shakes. Of their 55 forms, 51 kept their energy within 0.05 eV. The other four differed by 0.3 to 0.5 eV (20 to 35% of r²SCAN's mean gap), two each way, so a search can miss a lower form. In cells four times as large, relaxed again in r²SCAN at the lower cutoff and with no new search, 55 formation energies moved by 0.13 eV, and 39 levels by 0.12 (root mean squares; both about 9% of that gap). Those of charged added O, of two holes and of two trapped electrons moved by up to 0.5. One lone hole spread further there. At the same structures, 16 r²SCAN levels differed in VASP by 0.04 eV, and 47 formation energies by 0.08 (root mean squares; 3 and 6% of that gap). From each method's conduction edge, 27 two-electron levels of added O, and of N, F or Cl in an O's place, lay on average 0.60 eV higher in r²SCAN than in the RPA with G₀W₀'s edge, and 0.42 higher in HSE06 (20 and 14% of G₀W₀'s gap). DD-PBE0's and HISS's differed from the RPA's by 2 and 4% of it (root mean squares). No energy or level of this defect in an amorphous film was compared with a measurement, so those and their trends with composition are unchecked. We found no sound measured energy of a peroxide of In, Ga or Zn. In crystals, the enthalpies of making Li₂O₂, SrO₂ and BaO₂ from their metals' oxides and O₂ were compared with measured ones, at 298 K and with r²SCAN's harmonic modes. HSE06's were too high by 0.29 eV for each added O (a root mean square; 49% of their size), which misses our bar of 0.2 eV, DD-PBE0's by 49%, HISS's by 41% and r²SCAN's by 27%. HSE06's changes between metals were off by 17% of the measured changes, within our bar of 50%. In crystalline β-Ga₂O₃ a spin resonance is put down to a hole that traps itself on one O, though that is disputed. r²SCAN's search found none there, which is a miss. HSE06's direct relaxation was added after that, and so doesn't count, but traps one, with its level 0.14 eV (3% of the gap) over the valence edge. HSE06's gap of amorphous InGaZnO₄ is 21% under measured ones, and DD-PBE0's and HISS's are 8 to 9% over."], "members": [{"member": "In:Ga:Zn = 2:0:1, cooled at 30 K/ps", "note": "Over 7 of 8 sites, with a standard error of about 0.04.", "r²SCAN": -0.08, "HSE06": 0.82, "DD-PBE0": 1.18, "HISS": 1.24, "HSE06, relaxed": 0.87}, {"member": "In:Ga:Zn = 2:1:1, cooled at 10 K/ps", "note": "Over 8 of 8 sites, with a standard error of about 0.04.", "r²SCAN": 0.01, "HSE06": 0.93, "DD-PBE0": 1.41, "HISS": 1.4, "HSE06, relaxed": 0.97}, {"member": "In:Ga:Zn = 2:3:1, cooled at 10 K/ps", "note": "Over 8 of 8 sites, with a standard error of about 0.07.", "r²SCAN": 0.05, "HSE06": 0.98, "DD-PBE0": 1.55, "HISS": 1.47, "HSE06, relaxed": 1.02}], "agreement": {"margin": 0.1, "all methods": {"on_each_member's_sign": {"agree": 0, "disagree": 0, "too_close_to_tell": 3}, "on_each_pair's_order": {"agree": 1, "disagree": 0, "too_close_to_tell": 2}}, "HSE06 against r²SCAN": {"on_each_member's_sign": {"agree": 0, "disagree": 0, "too_close_to_tell": 3}, "on_each_pair's_order": {"agree": 1, "disagree": 0, "too_close_to_tell": 2}, "mean_difference": 0.917, "mean_absolute_difference_as_percent_of_the_mean_size": null, "mean_absolute_difference_in_changes_between_members_as_percent_of_their_mean_size": null}, "DD-PBE0 against r²SCAN": {"on_each_member's_sign": {"agree": 0, "disagree": 0, "too_close_to_tell": 3}, "on_each_pair's_order": {"agree": 1, "disagree": 0, "too_close_to_tell": 2}, "mean_difference": 1.39, "mean_absolute_difference_as_percent_of_the_mean_size": null, "mean_absolute_difference_in_changes_between_members_as_percent_of_their_mean_size": null}, "HISS against r²SCAN": {"on_each_member's_sign": {"agree": 0, "disagree": 0, "too_close_to_tell": 3}, "on_each_pair's_order": {"agree": 1, "disagree": 0, "too_close_to_tell": 2}, "mean_difference": 1.38, "mean_absolute_difference_as_percent_of_the_mean_size": null, "mean_absolute_difference_in_changes_between_members_as_percent_of_their_mean_size": null}, "HSE06, relaxed against r²SCAN": {"on_each_member's_sign": {"agree": 0, "disagree": 0, "too_close_to_tell": 3}, "on_each_pair's_order": {"agree": 1, "disagree": 0, "too_close_to_tell": 2}, "mean_difference": 0.96, "mean_absolute_difference_as_percent_of_the_mean_size": null, "mean_absolute_difference_in_changes_between_members_as_percent_of_their_mean_size": null}}}, {"quantity": "the mean over sites of the level (+2/+1) over the valence edge, in eV", "methods_and_checks": ["Plane-wave PAW DFT in our DFT code, in periodic amorphous cells of about 72 metal atoms that a learned potential quenched and r²SCAN relaxed. r²SCAN found the structures, and the hybrids are single points there. DD-PBE0 has 1/ε∞ of exact exchange, and HISS is a double range-separated hybrid. Each site is an O that was chosen for having the largest share of its cell's highest filled level in r²SCAN. \"HSE06, relaxed\" is no single point, but has each structure converged again in HSE06. At each charge DFT relaxed starting structures about the site. Where a first round of those gave a form of the wanted sort, with an even number of electrons, a learned potential proposed more. The lowest form of that sort was taken, which needn't be the lowest in the cell. Where hops were searched, it then settled, step by step, into any lower minimum that it reaches with its charge kept, either over less than 0.2 eV or, if that minimum is no hop away, by a way no higher than its lowest hop. The film wasn't annealed about it. No atom comes or goes, and charge 0 is the perfect film. At +2 two O are bonded, as a peroxide. The first starts lay within about 3.5 Å of the chosen O, and were followed wherever they relaxed to. At +1 one hole is trapped, within 4.2 Å of the chosen O, and may lie on other atoms. A single hole counts as trapped if two atoms have at least 0.45 of its spin in r²SCAN, by Hirshfeld's moments. r²SCAN tends to spread a hole, and to distort the film too little about it. It may find none where a hybrid would, and the hybrids' single points may bind one too weakly. That, or a missed form, would make the correlation energy U too low. So a hole was also relaxed in HSE06 directly, with the metals pushed back from one O near the defect, and the spin set there. It began from r²SCAN's lowest minimum, or from the form with no hole, and r²SCAN's starts may include its result. In \"HSE06, relaxed\", levels and comparisons between sites take the lower of the two forms, unless that hole went over 4.2 Å away. Where it's over 0.1 eV the lower, those comparisons leave out the other methods' values that involve this charge, as a film's means always do. They leave out those values in every method where HSE06's hole didn't stay at the defect, and r²SCAN's lies over 0.2 eV above one that spread or went elsewhere. A formation energy has the Fermi level at the same method's conduction edge and has Kumagai and Oba's correction for a charge's images. A level (q/q′) is the Fermi level at which those charges' lowest forms tie. Unless they say otherwise, levels are counted from the same method's conduction edge in the perfect cell, with its atoms at rest, so a positive one is in the band. The valence edge is that cell's highest filled level, and a level under it means that the holes would rather be in the band. Two charges' forms may lie at different places, and what is calculated from both then includes the energy of that move. A site that has no such form, as one that traps nothing, has no value. Two sites that lead to one form count once. The methods share their sites, so they can agree on a difference that is only the sites' scatter. At 30 sites of ten such defects in three compositions, r²SCAN's search was repeated with up to twice the starts and other random shakes. Of their 55 forms, 51 kept their energy within 0.05 eV. The other four differed by 0.3 to 0.5 eV (20 to 35% of r²SCAN's mean gap), two each way, so a search can miss a lower form. In cells four times as large, relaxed again in r²SCAN at the lower cutoff and with no new search, 55 formation energies moved by 0.13 eV, and 39 levels by 0.12 (root mean squares; both about 9% of that gap). Those of charged added O, of two holes and of two trapped electrons moved by up to 0.5. One lone hole spread further there. At the same structures, 16 r²SCAN levels differed in VASP by 0.04 eV, and 47 formation energies by 0.08 (root mean squares; 3 and 6% of that gap). From each method's conduction edge, 27 two-electron levels of added O, and of N, F or Cl in an O's place, lay on average 0.60 eV higher in r²SCAN than in the RPA with G₀W₀'s edge, and 0.42 higher in HSE06 (20 and 14% of G₀W₀'s gap). DD-PBE0's and HISS's differed from the RPA's by 2 and 4% of it (root mean squares). No energy or level of this defect in an amorphous film was compared with a measurement, so those and their trends with composition are unchecked. We found no sound measured energy of a peroxide of In, Ga or Zn. In crystals, the enthalpies of making Li₂O₂, SrO₂ and BaO₂ from their metals' oxides and O₂ were compared with measured ones, at 298 K and with r²SCAN's harmonic modes. HSE06's were too high by 0.29 eV for each added O (a root mean square; 49% of their size), which misses our bar of 0.2 eV, DD-PBE0's by 49%, HISS's by 41% and r²SCAN's by 27%. HSE06's changes between metals were off by 17% of the measured changes, within our bar of 50%. In crystalline β-Ga₂O₃ a spin resonance is put down to a hole that traps itself on one O, though that is disputed. r²SCAN's search found none there, which is a miss. HSE06's direct relaxation was added after that, and so doesn't count, but traps one, with its level 0.14 eV (3% of the gap) over the valence edge. HSE06's gap of amorphous InGaZnO₄ is 21% under measured ones, and DD-PBE0's and HISS's are 8 to 9% over."], "members": [{"member": "In:Ga:Zn = 2:0:1, cooled at 30 K/ps", "note": "Over 7 of 8 sites, with a standard error of about 0.06.", "HSE06, relaxed": 1.34}, {"member": "In:Ga:Zn = 2:1:1, cooled at 10 K/ps", "note": "Over 8 of 8 sites, with a standard error of about 0.08.", "HSE06, relaxed": 1.3}, {"member": "In:Ga:Zn = 2:3:1, cooled at 10 K/ps", "note": "Over 7 of 8 sites, with a standard error of about 0.13.", "HSE06, relaxed": 1.41}]}, {"quantity": "the mean over sites of the level (+1/0) over the valence edge, in eV", "methods_and_checks": ["Plane-wave PAW DFT in our DFT code, in periodic amorphous cells of about 72 metal atoms that a learned potential quenched and r²SCAN relaxed. r²SCAN found the structures, and the hybrids are single points there. DD-PBE0 has 1/ε∞ of exact exchange, and HISS is a double range-separated hybrid. Each site is an O that was chosen for having the largest share of its cell's highest filled level in r²SCAN. \"HSE06, relaxed\" is no single point, but has each structure converged again in HSE06. At each charge DFT relaxed starting structures about the site. Where a first round of those gave a form of the wanted sort, with an even number of electrons, a learned potential proposed more. The lowest form of that sort was taken, which needn't be the lowest in the cell. Where hops were searched, it then settled, step by step, into any lower minimum that it reaches with its charge kept, either over less than 0.2 eV or, if that minimum is no hop away, by a way no higher than its lowest hop. The film wasn't annealed about it. No atom comes or goes, and charge 0 is the perfect film. At +2 two O are bonded, as a peroxide. The first starts lay within about 3.5 Å of the chosen O, and were followed wherever they relaxed to. At +1 one hole is trapped, within 4.2 Å of the chosen O, and may lie on other atoms. A single hole counts as trapped if two atoms have at least 0.45 of its spin in r²SCAN, by Hirshfeld's moments. r²SCAN tends to spread a hole, and to distort the film too little about it. It may find none where a hybrid would, and the hybrids' single points may bind one too weakly. That, or a missed form, would make the correlation energy U too low. So a hole was also relaxed in HSE06 directly, with the metals pushed back from one O near the defect, and the spin set there. It began from r²SCAN's lowest minimum, or from the form with no hole, and r²SCAN's starts may include its result. In \"HSE06, relaxed\", levels and comparisons between sites take the lower of the two forms, unless that hole went over 4.2 Å away. Where it's over 0.1 eV the lower, those comparisons leave out the other methods' values that involve this charge, as a film's means always do. They leave out those values in every method where HSE06's hole didn't stay at the defect, and r²SCAN's lies over 0.2 eV above one that spread or went elsewhere. A formation energy has the Fermi level at the same method's conduction edge and has Kumagai and Oba's correction for a charge's images. A level (q/q′) is the Fermi level at which those charges' lowest forms tie. Unless they say otherwise, levels are counted from the same method's conduction edge in the perfect cell, with its atoms at rest, so a positive one is in the band. The valence edge is that cell's highest filled level, and a level under it means that the holes would rather be in the band. Two charges' forms may lie at different places, and what is calculated from both then includes the energy of that move. A site that has no such form, as one that traps nothing, has no value. Two sites that lead to one form count once. The methods share their sites, so they can agree on a difference that is only the sites' scatter. At 30 sites of ten such defects in three compositions, r²SCAN's search was repeated with up to twice the starts and other random shakes. Of their 55 forms, 51 kept their energy within 0.05 eV. The other four differed by 0.3 to 0.5 eV (20 to 35% of r²SCAN's mean gap), two each way, so a search can miss a lower form. In cells four times as large, relaxed again in r²SCAN at the lower cutoff and with no new search, 55 formation energies moved by 0.13 eV, and 39 levels by 0.12 (root mean squares; both about 9% of that gap). Those of charged added O, of two holes and of two trapped electrons moved by up to 0.5. One lone hole spread further there. At the same structures, 16 r²SCAN levels differed in VASP by 0.04 eV, and 47 formation energies by 0.08 (root mean squares; 3 and 6% of that gap). From each method's conduction edge, 27 two-electron levels of added O, and of N, F or Cl in an O's place, lay on average 0.60 eV higher in r²SCAN than in the RPA with G₀W₀'s edge, and 0.42 higher in HSE06 (20 and 14% of G₀W₀'s gap). DD-PBE0's and HISS's differed from the RPA's by 2 and 4% of it (root mean squares). No energy or level of this defect in an amorphous film was compared with a measurement, so those and their trends with composition are unchecked. We found no sound measured energy of a peroxide of In, Ga or Zn. In crystals, the enthalpies of making Li₂O₂, SrO₂ and BaO₂ from their metals' oxides and O₂ were compared with measured ones, at 298 K and with r²SCAN's harmonic modes. HSE06's were too high by 0.29 eV for each added O (a root mean square; 49% of their size), which misses our bar of 0.2 eV, DD-PBE0's by 49%, HISS's by 41% and r²SCAN's by 27%. HSE06's changes between metals were off by 17% of the measured changes, within our bar of 50%. In crystalline β-Ga₂O₃ a spin resonance is put down to a hole that traps itself on one O, though that is disputed. r²SCAN's search found none there, which is a miss. HSE06's direct relaxation was added after that, and so doesn't count, but traps one, with its level 0.14 eV (3% of the gap) over the valence edge. HSE06's gap of amorphous InGaZnO₄ is 21% under measured ones, and DD-PBE0's and HISS's are 8 to 9% over."], "members": [{"member": "In:Ga:Zn = 2:0:1, cooled at 30 K/ps", "note": "Over 8 of 8 sites, with a standard error of about 0.06.", "HSE06, relaxed": 0.37}, {"member": "In:Ga:Zn = 2:1:1, cooled at 10 K/ps", "note": "Over 8 of 8 sites, with a standard error of about 0.03.", "HSE06, relaxed": 0.64}, {"member": "In:Ga:Zn = 2:3:1, cooled at 10 K/ps", "note": "Over 7 of 8 sites, with a standard error of about 0.09.", "HSE06, relaxed": 0.59}]}, {"quantity": "the mean over sites of the correlation energy U, which is the second electron's level less the first's, in eV", "methods_and_checks": ["Plane-wave PAW DFT in our DFT code, in periodic amorphous cells of about 72 metal atoms that a learned potential quenched and r²SCAN relaxed. r²SCAN found the structures, and the hybrids are single points there. DD-PBE0 has 1/ε∞ of exact exchange, and HISS is a double range-separated hybrid. Each site is an O that was chosen for having the largest share of its cell's highest filled level in r²SCAN. \"HSE06, relaxed\" is no single point, but has each structure converged again in HSE06. At each charge DFT relaxed starting structures about the site. Where a first round of those gave a form of the wanted sort, with an even number of electrons, a learned potential proposed more. The lowest form of that sort was taken, which needn't be the lowest in the cell. Where hops were searched, it then settled, step by step, into any lower minimum that it reaches with its charge kept, either over less than 0.2 eV or, if that minimum is no hop away, by a way no higher than its lowest hop. The film wasn't annealed about it. No atom comes or goes, and charge 0 is the perfect film. At +2 two O are bonded, as a peroxide. The first starts lay within about 3.5 Å of the chosen O, and were followed wherever they relaxed to. At +1 one hole is trapped, within 4.2 Å of the chosen O, and may lie on other atoms. A single hole counts as trapped if two atoms have at least 0.45 of its spin in r²SCAN, by Hirshfeld's moments. r²SCAN tends to spread a hole, and to distort the film too little about it. It may find none where a hybrid would, and the hybrids' single points may bind one too weakly. That, or a missed form, would make the correlation energy U too low. So a hole was also relaxed in HSE06 directly, with the metals pushed back from one O near the defect, and the spin set there. It began from r²SCAN's lowest minimum, or from the form with no hole, and r²SCAN's starts may include its result. In \"HSE06, relaxed\", levels and comparisons between sites take the lower of the two forms, unless that hole went over 4.2 Å away. Where it's over 0.1 eV the lower, those comparisons leave out the other methods' values that involve this charge, as a film's means always do. They leave out those values in every method where HSE06's hole didn't stay at the defect, and r²SCAN's lies over 0.2 eV above one that spread or went elsewhere. A formation energy has the Fermi level at the same method's conduction edge and has Kumagai and Oba's correction for a charge's images. A level (q/q′) is the Fermi level at which those charges' lowest forms tie. Unless they say otherwise, levels are counted from the same method's conduction edge in the perfect cell, with its atoms at rest, so a positive one is in the band. The valence edge is that cell's highest filled level, and a level under it means that the holes would rather be in the band. Two charges' forms may lie at different places, and what is calculated from both then includes the energy of that move. A site that has no such form, as one that traps nothing, has no value. Two sites that lead to one form count once. The methods share their sites, so they can agree on a difference that is only the sites' scatter. At 30 sites of ten such defects in three compositions, r²SCAN's search was repeated with up to twice the starts and other random shakes. Of their 55 forms, 51 kept their energy within 0.05 eV. The other four differed by 0.3 to 0.5 eV (20 to 35% of r²SCAN's mean gap), two each way, so a search can miss a lower form. In cells four times as large, relaxed again in r²SCAN at the lower cutoff and with no new search, 55 formation energies moved by 0.13 eV, and 39 levels by 0.12 (root mean squares; both about 9% of that gap). Those of charged added O, of two holes and of two trapped electrons moved by up to 0.5. One lone hole spread further there. At the same structures, 16 r²SCAN levels differed in VASP by 0.04 eV, and 47 formation energies by 0.08 (root mean squares; 3 and 6% of that gap). From each method's conduction edge, 27 two-electron levels of added O, and of N, F or Cl in an O's place, lay on average 0.60 eV higher in r²SCAN than in the RPA with G₀W₀'s edge, and 0.42 higher in HSE06 (20 and 14% of G₀W₀'s gap). DD-PBE0's and HISS's differed from the RPA's by 2 and 4% of it (root mean squares). No energy or level of this defect in an amorphous film was compared with a measurement, so those and their trends with composition are unchecked. We found no sound measured energy of a peroxide of In, Ga or Zn. In crystals, the enthalpies of making Li₂O₂, SrO₂ and BaO₂ from their metals' oxides and O₂ were compared with measured ones, at 298 K and with r²SCAN's harmonic modes. HSE06's were too high by 0.29 eV for each added O (a root mean square; 49% of their size), which misses our bar of 0.2 eV, DD-PBE0's by 49%, HISS's by 41% and r²SCAN's by 27%. HSE06's changes between metals were off by 17% of the measured changes, within our bar of 50%. In crystalline β-Ga₂O₃ a spin resonance is put down to a hole that traps itself on one O, though that is disputed. r²SCAN's search found none there, which is a miss. HSE06's direct relaxation was added after that, and so doesn't count, but traps one, with its level 0.14 eV (3% of the gap) over the valence edge. HSE06's gap of amorphous InGaZnO₄ is 21% under measured ones, and DD-PBE0's and HISS's are 8 to 9% over."], "members": [{"member": "In:Ga:Zn = 2:0:1, cooled at 30 K/ps", "note": "Over 7 of 8 sites, with a standard error of about 0.10.", "HSE06, relaxed": -0.94}, {"member": "In:Ga:Zn = 2:1:1, cooled at 10 K/ps", "note": "Over 8 of 8 sites, with a standard error of about 0.10.", "HSE06, relaxed": -0.66}, {"member": "In:Ga:Zn = 2:3:1, cooled at 10 K/ps", "note": "Over 7 of 8 sites, with a standard error of about 0.17.", "HSE06, relaxed": -0.82}]}, {"quantity": "the mean over sites of the formation energy at charge +2, in eV", "methods_and_checks": ["Plane-wave PAW DFT in our DFT code, in periodic amorphous cells of about 72 metal atoms that a learned potential quenched and r²SCAN relaxed. r²SCAN found the structures, and the hybrids are single points there. DD-PBE0 has 1/ε∞ of exact exchange, and HISS is a double range-separated hybrid. Each site is an O that was chosen for having the largest share of its cell's highest filled level in r²SCAN. \"HSE06, relaxed\" is no single point, but has each structure converged again in HSE06. At each charge DFT relaxed starting structures about the site. Where a first round of those gave a form of the wanted sort, with an even number of electrons, a learned potential proposed more. The lowest form of that sort was taken, which needn't be the lowest in the cell. Where hops were searched, it then settled, step by step, into any lower minimum that it reaches with its charge kept, either over less than 0.2 eV or, if that minimum is no hop away, by a way no higher than its lowest hop. The film wasn't annealed about it. No atom comes or goes, and charge 0 is the perfect film. At +2 two O are bonded, as a peroxide. The first starts lay within about 3.5 Å of the chosen O, and were followed wherever they relaxed to. At +1 one hole is trapped, within 4.2 Å of the chosen O, and may lie on other atoms. A single hole counts as trapped if two atoms have at least 0.45 of its spin in r²SCAN, by Hirshfeld's moments. r²SCAN tends to spread a hole, and to distort the film too little about it. It may find none where a hybrid would, and the hybrids' single points may bind one too weakly. That, or a missed form, would make the correlation energy U too low. So a hole was also relaxed in HSE06 directly, with the metals pushed back from one O near the defect, and the spin set there. It began from r²SCAN's lowest minimum, or from the form with no hole, and r²SCAN's starts may include its result. In \"HSE06, relaxed\", levels and comparisons between sites take the lower of the two forms, unless that hole went over 4.2 Å away. Where it's over 0.1 eV the lower, those comparisons leave out the other methods' values that involve this charge, as a film's means always do. They leave out those values in every method where HSE06's hole didn't stay at the defect, and r²SCAN's lies over 0.2 eV above one that spread or went elsewhere. A formation energy has the Fermi level at the same method's conduction edge and has Kumagai and Oba's correction for a charge's images. A level (q/q′) is the Fermi level at which those charges' lowest forms tie. Unless they say otherwise, levels are counted from the same method's conduction edge in the perfect cell, with its atoms at rest, so a positive one is in the band. The valence edge is that cell's highest filled level, and a level under it means that the holes would rather be in the band. Two charges' forms may lie at different places, and what is calculated from both then includes the energy of that move. A site that has no such form, as one that traps nothing, has no value. Two sites that lead to one form count once. The methods share their sites, so they can agree on a difference that is only the sites' scatter. At 30 sites of ten such defects in three compositions, r²SCAN's search was repeated with up to twice the starts and other random shakes. Of their 55 forms, 51 kept their energy within 0.05 eV. The other four differed by 0.3 to 0.5 eV (20 to 35% of r²SCAN's mean gap), two each way, so a search can miss a lower form. In cells four times as large, relaxed again in r²SCAN at the lower cutoff and with no new search, 55 formation energies moved by 0.13 eV, and 39 levels by 0.12 (root mean squares; both about 9% of that gap). Those of charged added O, of two holes and of two trapped electrons moved by up to 0.5. One lone hole spread further there. At the same structures, 16 r²SCAN levels differed in VASP by 0.04 eV, and 47 formation energies by 0.08 (root mean squares; 3 and 6% of that gap). From each method's conduction edge, 27 two-electron levels of added O, and of N, F or Cl in an O's place, lay on average 0.60 eV higher in r²SCAN than in the RPA with G₀W₀'s edge, and 0.42 higher in HSE06 (20 and 14% of G₀W₀'s gap). DD-PBE0's and HISS's differed from the RPA's by 2 and 4% of it (root mean squares). No energy or level of this defect in an amorphous film was compared with a measurement, so those and their trends with composition are unchecked. We found no sound measured energy of a peroxide of In, Ga or Zn. In crystals, the enthalpies of making Li₂O₂, SrO₂ and BaO₂ from their metals' oxides and O₂ were compared with measured ones, at 298 K and with r²SCAN's harmonic modes. HSE06's were too high by 0.29 eV for each added O (a root mean square; 49% of their size), which misses our bar of 0.2 eV, DD-PBE0's by 49%, HISS's by 41% and r²SCAN's by 27%. HSE06's changes between metals were off by 17% of the measured changes, within our bar of 50%. In crystalline β-Ga₂O₃ a spin resonance is put down to a hole that traps itself on one O, though that is disputed. r²SCAN's search found none there, which is a miss. HSE06's direct relaxation was added after that, and so doesn't count, but traps one, with its level 0.14 eV (3% of the gap) over the valence edge. HSE06's gap of amorphous InGaZnO₄ is 21% under measured ones, and DD-PBE0's and HISS's are 8 to 9% over."], "members": [{"member": "In:Ga:Zn = 2:0:1, cooled at 30 K/ps", "note": "Over 7 of 8 sites, with a standard error of about 0.09.", "r²SCAN": 1.91, "HSE06": 2.19, "DD-PBE0": 2.77, "HISS": 3.11, "HSE06, relaxed": 2.24}, {"member": "In:Ga:Zn = 2:1:1, cooled at 10 K/ps", "note": "Over 8 of 8 sites, with a standard error of about 0.12.", "r²SCAN": 2.45, "HSE06": 2.76, "DD-PBE0": 3.51, "HISS": 3.66, "HSE06, relaxed": 2.82}, {"member": "In:Ga:Zn = 2:3:1, cooled at 10 K/ps", "note": "Over 8 of 8 sites, with a standard error of about 0.18.", "r²SCAN": 3.06, "HSE06": 3.42, "DD-PBE0": 4.3, "HISS": 4.34, "HSE06, relaxed": 3.48}], "agreement": {"margin": 0.25, "all methods": {"on_each_member's_sign": {"agree": 3, "disagree": 0}, "on_each_pair's_order": {"agree": 3, "disagree": 0}}, "HSE06 against r²SCAN": {"on_each_member's_sign": {"agree": 3, "disagree": 0}, "on_each_pair's_order": {"agree": 3, "disagree": 0}, "mean_difference": 0.317, "mean_absolute_difference_as_percent_of_the_mean_size": 12.8, "mean_absolute_difference_in_changes_between_members_as_percent_of_their_mean_size": 7.0}, "DD-PBE0 against r²SCAN": {"on_each_member's_sign": {"agree": 3, "disagree": 0}, "on_each_pair's_order": {"agree": 3, "disagree": 0}, "mean_difference": 1.05, "mean_absolute_difference_as_percent_of_the_mean_size": 42.6, "mean_absolute_difference_in_changes_between_members_as_percent_of_their_mean_size": 33.0}, "HISS against r²SCAN": {"on_each_member's_sign": {"agree": 3, "disagree": 0}, "on_each_pair's_order": {"agree": 3, "disagree": 0}, "mean_difference": 1.23, "mean_absolute_difference_as_percent_of_the_mean_size": 49.7, "mean_absolute_difference_in_changes_between_members_as_percent_of_their_mean_size": 7.0}, "HSE06, relaxed against r²SCAN": {"on_each_member's_sign": {"agree": 3, "disagree": 0}, "on_each_pair's_order": {"agree": 3, "disagree": 0}, "mean_difference": 0.373, "mean_absolute_difference_as_percent_of_the_mean_size": 15.1, "mean_absolute_difference_in_changes_between_members_as_percent_of_their_mean_size": 7.8}}}, {"quantity": "the mean over sites of the formation energy at charge +1, in eV", "methods_and_checks": ["Plane-wave PAW DFT in our DFT code, in periodic amorphous cells of about 72 metal atoms that a learned potential quenched and r²SCAN relaxed. r²SCAN found the structures, and the hybrids are single points there. DD-PBE0 has 1/ε∞ of exact exchange, and HISS is a double range-separated hybrid. Each site is an O that was chosen for having the largest share of its cell's highest filled level in r²SCAN. \"HSE06, relaxed\" is no single point, but has each structure converged again in HSE06. At each charge DFT relaxed starting structures about the site. Where a first round of those gave a form of the wanted sort, with an even number of electrons, a learned potential proposed more. The lowest form of that sort was taken, which needn't be the lowest in the cell. Where hops were searched, it then settled, step by step, into any lower minimum that it reaches with its charge kept, either over less than 0.2 eV or, if that minimum is no hop away, by a way no higher than its lowest hop. The film wasn't annealed about it. No atom comes or goes, and charge 0 is the perfect film. At +2 two O are bonded, as a peroxide. The first starts lay within about 3.5 Å of the chosen O, and were followed wherever they relaxed to. At +1 one hole is trapped, within 4.2 Å of the chosen O, and may lie on other atoms. A single hole counts as trapped if two atoms have at least 0.45 of its spin in r²SCAN, by Hirshfeld's moments. r²SCAN tends to spread a hole, and to distort the film too little about it. It may find none where a hybrid would, and the hybrids' single points may bind one too weakly. That, or a missed form, would make the correlation energy U too low. So a hole was also relaxed in HSE06 directly, with the metals pushed back from one O near the defect, and the spin set there. It began from r²SCAN's lowest minimum, or from the form with no hole, and r²SCAN's starts may include its result. In \"HSE06, relaxed\", levels and comparisons between sites take the lower of the two forms, unless that hole went over 4.2 Å away. Where it's over 0.1 eV the lower, those comparisons leave out the other methods' values that involve this charge, as a film's means always do. They leave out those values in every method where HSE06's hole didn't stay at the defect, and r²SCAN's lies over 0.2 eV above one that spread or went elsewhere. A formation energy has the Fermi level at the same method's conduction edge and has Kumagai and Oba's correction for a charge's images. A level (q/q′) is the Fermi level at which those charges' lowest forms tie. Unless they say otherwise, levels are counted from the same method's conduction edge in the perfect cell, with its atoms at rest, so a positive one is in the band. The valence edge is that cell's highest filled level, and a level under it means that the holes would rather be in the band. Two charges' forms may lie at different places, and what is calculated from both then includes the energy of that move. A site that has no such form, as one that traps nothing, has no value. Two sites that lead to one form count once. The methods share their sites, so they can agree on a difference that is only the sites' scatter. At 30 sites of ten such defects in three compositions, r²SCAN's search was repeated with up to twice the starts and other random shakes. Of their 55 forms, 51 kept their energy within 0.05 eV. The other four differed by 0.3 to 0.5 eV (20 to 35% of r²SCAN's mean gap), two each way, so a search can miss a lower form. In cells four times as large, relaxed again in r²SCAN at the lower cutoff and with no new search, 55 formation energies moved by 0.13 eV, and 39 levels by 0.12 (root mean squares; both about 9% of that gap). Those of charged added O, of two holes and of two trapped electrons moved by up to 0.5. One lone hole spread further there. At the same structures, 16 r²SCAN levels differed in VASP by 0.04 eV, and 47 formation energies by 0.08 (root mean squares; 3 and 6% of that gap). From each method's conduction edge, 27 two-electron levels of added O, and of N, F or Cl in an O's place, lay on average 0.60 eV higher in r²SCAN than in the RPA with G₀W₀'s edge, and 0.42 higher in HSE06 (20 and 14% of G₀W₀'s gap). DD-PBE0's and HISS's differed from the RPA's by 2 and 4% of it (root mean squares). No energy or level of this defect in an amorphous film was compared with a measurement, so those and their trends with composition are unchecked. We found no sound measured energy of a peroxide of In, Ga or Zn. In crystals, the enthalpies of making Li₂O₂, SrO₂ and BaO₂ from their metals' oxides and O₂ were compared with measured ones, at 298 K and with r²SCAN's harmonic modes. HSE06's were too high by 0.29 eV for each added O (a root mean square; 49% of their size), which misses our bar of 0.2 eV, DD-PBE0's by 49%, HISS's by 41% and r²SCAN's by 27%. HSE06's changes between metals were off by 17% of the measured changes, within our bar of 50%. In crystalline β-Ga₂O₃ a spin resonance is put down to a hole that traps itself on one O, though that is disputed. r²SCAN's search found none there, which is a miss. HSE06's direct relaxation was added after that, and so doesn't count, but traps one, with its level 0.14 eV (3% of the gap) over the valence edge. HSE06's gap of amorphous InGaZnO₄ is 21% under measured ones, and DD-PBE0's and HISS's are 8 to 9% over."], "members": [{"member": "In:Ga:Zn = 2:0:1, cooled at 30 K/ps", "note": "Over 8 of 8 sites, with a standard error of about 0.07.", "HSE06, relaxed": 1.61}, {"member": "In:Ga:Zn = 2:1:1, cooled at 10 K/ps", "note": "Over 8 of 8 sites, with a standard error of about 0.04.", "HSE06, relaxed": 1.74}, {"member": "In:Ga:Zn = 2:3:1, cooled at 10 K/ps", "note": "Over 7 of 8 sites, with a standard error of about 0.12.", "HSE06, relaxed": 2.19}]}]}